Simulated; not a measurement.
{"formula": "Y2Si3O3N4", "space_group": "P-42_1m", "property": "Seebeck coefficient against doping and temperature", "of": {"carriers": "electrons"}, "method": {"name": "Boltzmann equation at a constant relaxation time, on r²SCAN's bands with spin–orbit coupling", "program": "The DFT code and BoltzTraP2 26.3.1", "known_error": "In our only tests with gaps over 1 eV in r²SCAN, on three oxides and TiCoSb, whose gaps reach 2.2 eV, it fell short of all 14 measured coefficients, typically by a third."}, "notes": ["BoltzTraP2 interpolated the bands from 83 k-points that symmetry leaves distinct, and misses further points near the edges by about 2 meV.", "Each mass is that of one parabolic band with as many electrons and the same conductivity or Seebeck coefficient.", "The values without an axis are for grains of all orientations side by side.", "While one sign of carrier conducts, the coefficient depends on how the relaxation time changes with energy, and not on its length. The second set of values has scattering in proportion to the density of states, which in doped crystals missed measurements by more, nearly always falling short, and sometimes had the wrong sign.", "The highest power factor is sought among the dopings of 10¹⁷ to 10²¹ per cm³ that give the coefficient the carriers' own sign, and leave the Fermi level within 0.5 eV of the gap.", "Doping only moves the Fermi level in the static crystal's bands, which is crude at 10²¹ per cm³. Phonon drag and polarons are left out, and whether the crystal can be so doped or so heated isn't calculated.", "The remaining notes are on the crystal's structure and ground state.", "The gap in r²SCAN is typically 20 to 30% too narrow, by our tests."], "structure": {"cell": {"a": 7.591, "c": 4.903}, "sites": [["Y", "4e", 0.1702, 0.6702, 0.4965], ["Si", "2a", 0, 0, 0], ["Si", "4e", 0.3551, 0.8551, 0.0549], ["O", "2c", 0, 0.5, 0.8165], ["O", "4e", 0.3688, 0.8688, 0.7218], ["N", "8f", 0.0766, 0.1677, 0.7928]], "relaxed_in": "r²SCAN", "starting_structure": "a calculated one from the Materials Project"}, "values": {"net_doping_per_cm3": [1e+18, 1e+19, 1e+20, 1e+21], "seebeck_coefficient_microvolt_per_K": {"300 K": [-450, -256, -95, -23], "600 K": [-542, -345, -163, -50], "900 K": [-600, -402, -214, -82]}, "seebeck_coefficient_with_scattering_by_density_of_states_microvolt_per_K": {"300 K": [-397, -207, -59, 5], "600 K": [-486, -290, -112, 8], "900 K": [-537, -340, -152, -3]}, "seebeck_coefficient_by_axis_microvolt_per_K": {"a": {"300 K": [-449, -255, -93, -17], "600 K": [-539, -342, -159, -33], "900 K": [-592, -394, -204, -54]}, "c": {"300 K": [-452, -258, -98, -32], "600 K": [-548, -352, -171, -76], "900 K": [-615, -418, -232, -119]}}, "conductivity_over_relaxation_time_1e18_per_ohm_m_s": {"300 K": [0.038, 0.37, 3.5, 23], "600 K": [0.035, 0.35, 3.3, 22], "900 K": [0.031, 0.31, 3.0, 20]}, "conductivity_over_relaxation_time_by_axis_1e18_per_ohm_m_s": {"a": {"300 K": [0.039, 0.39, 3.6, 21], "600 K": [0.035, 0.35, 3.3, 19], "900 K": [0.031, 0.31, 2.9, 17]}, "c": {"300 K": [0.035, 0.35, 3.3, 27], "600 K": [0.033, 0.33, 3.2, 26], "900 K": [0.031, 0.31, 3.0, 26]}}, "fermi_level_above_the_conduction_band_bottom_eV": {"300 K": [-0.07, 0.0, 0.1, 0.4], "600 K": [-0.2, -0.08, 0.08, 0.38], "900 K": [-0.35, -0.17, 0.03, 0.35]}, "conductivity_mass_in_electron_masses": {"300 K": [0.75, 0.75, 0.8, 1.2], "600 K": [0.81, 0.82, 0.86, 1.3], "900 K": [0.9, 0.91, 0.95, 1.4]}, "seebeck_mass_in_electron_masses": {"300 K": [0.71, 0.71, 0.73, 0.76], "600 K": [0.73, 0.73, 0.74, 0.85], "900 K": [0.76, 0.76, 0.77, 0.95]}, "highest_power_factor_over_relaxation_time_1e10_W_per_m_K2_s": {"300 K": 3.3, "600 K": 8.8, "900 K": 15}, "doping_at_that_power_factor_per_cm3": {"300 K": 5e+19, "600 K": 1e+20, "900 K": 3e+20}, "seebeck_coefficient_at_that_power_factor_microvolt_per_K": {"300 K": -138, "600 K": -142, "900 K": -144}, "gap_of_these_bands_eV": 3.28}, "ground_state": {"method": "r²SCAN", "program": "dft", "energy_above_hull_meV_per_atom": 26, "magnetic_order": "none"}, "notes_on_the_results": {"notes": ["The bands have a gap of 3.28 eV, against a gap of 3.28 eV without spin–orbit coupling.", "Within 0.3 eV of their bottom, the conduction bands have minima at Γ (one valley)."]}, "run_times": {"this_property": ["r²SCAN+SOC single point with band energies, 3 runs (24 atoms, 45 k-points): from 9 s (bands at 3 k-points) to 90 s (bands at 96 k-points) on 16 vCPUs, summing to 2.3 min.", "BoltzTraP2, band interpolation and Boltzmann transport (24 atoms, 20 bands, 83 irreducible k-points): 4 s on 4 vCPUs (Intel Xeon).", "BoltzTraP2, band interpolation and search for valleys (24 atoms, 20 bands, 83 irreducible k-points): 2 s on 4 vCPUs (Intel Xeon).", "Together these used 37 vCPU-minutes."]}}